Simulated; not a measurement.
{"formula": "BiCu3O2(SeO3)2Cl", "space_group": "Pmmn", "property": "relaxed structure and ground state", "method": {"name": "r²SCANh", "program": "dft", "in_general": "The crystal is relaxed with density functional theory in a plane-wave PAW code, using r²SCANh, a hybrid of r²SCAN with a tenth of exact exchange, with spin. DFT starts from a learned potential's guess (PET-MAD or PET-OMat) where that lies near the starting structure, and from the starting structure too where the guess goes far. A few collinear magnetic orders are tried wherever a moment survives, and the relaxation keeps the starting symmetry unless such an order lowers it. All this is at 0 K, for perfectly ordered crystals, without zero-point energy, spin–orbit coupling, a Hubbard U or long-range dispersion forces. Here r²SCAN relaxes each crystal first and searches its magnetic orders. r²SCANh then relaxes it again on a coarser k-mesh, and its energy is corrected to the usual mesh by the change that r²SCAN shows between the two. That leaves an error of about 2 meV per atom in an insulator, and up to 20 in a metal. Where both functionals give a crystal no moments and a gap of over 0.15 eV, and r²SCAN shows that the coarser mesh displaces its structure, that is corrected in the same way.", "caveats": ["Spin–orbit coupling, which is left out, may narrow this gap. In our tests on 266 insulators with bismuth, pooled over methods from PBE and r²SCAN to hybrids and G₀W₀, it took 0.45 eV off the gap in the median, and up to 1.7."]}, "values": {"volume_Å3_per_atom": 14.75, "density_g_per_cm3": 5.41, "formation_energy_eV_per_atom": -0.963, "band_gap_eV": 2.5, "least_direct_gap_eV": 2.62, "magnetic_order": "ferromagnetic", "net_spin_moment_μB_per_formula_unit": 3.0, "largest_atomic_spin_moment_μB": 0.73}, "structure": {"origin_choice": 2, "cell": {"a": 6.319, "b": 9.639, "c": 7.268}, "sites": [["Bi", "2a", 0.25, 0.25, 0.2411], ["Cu", "2a", 0.25, 0.25, 0.7937], ["Cu", "4c", 0, 0, 0], ["Se", "4e", 0.25, 0.556, 0.6115], ["Cl", "2b", 0.25, 0.75, 0.142], ["O", "4e", 0.25, 0.1138, 0.9907], ["O", "4e", 0.25, 0.1172, 0.5911], ["O", "8g", 0.0407, 0.5826, 0.7554]], "relaxed_in": "r²SCANh", "starting_structure": "a measured one from the Crystallography Open Database", "before_relaxation": {"space_group": "Pmmn", "origin_choice": 2, "cell": {"a": 6.354, "b": 9.63, "c": 7.22}, "sites": [["Bi", "2a", 0.25, 0.25, 0.2416], ["Cu", "2a", 0.25, 0.25, 0.7922], ["Cu", "4c", 0, 0, 0], ["Se", "4e", 0.25, 0.557, 0.6096], ["Cl", "2b", 0.25, 0.75, 0.1488], ["O", "4e", 0.25, 0.1113, 0.9941], ["O", "4e", 0.25, 0.1173, 0.5872], ["O", "8g", 0.0409, 0.5836, 0.7552]]}}, "measured": ["Measured at an unlisted temperature: a = 6.354 Å, b = 9.630 Å and c = 7.220 Å (Pring et al., American Mineralogist 75, 1421, 1990; COD 9001309). The relaxed volume is 0.2% larger. In the measured cell, the relaxed fractional coordinates put every atom within 0.05 Å of its measured place."], "notes_on_the_results": {"notes": ["Relaxed BiCu₃O₂(SeO₃)₂Cl: space group Pmmn, 30 atoms in the primitive cell, 14.75 Å³ per atom, 5.41 g/cm³", "Neighbours: Bi has 8 O (2 at 2.24, 4 at 2.45 and 2 at 2.85 Å). Cu1 and Cu2 have 4 O at 1.92 to 1.96 Å and 2 Cl at 3.06 to 3.19 Å. Se has 3 O (1 at 1.68 and 2 at 1.71 Å) [SeO₃ trigonal pyramid]. Cl has 6 Cu (4 at 3.06 and 2 at 3.19 Å). O1 has 3 Cu (2 at 1.92 and 1 at 1.94 Å) and 1 Bi at 2.24 Å. O2 has 1 Se at 1.68 Å, 1 Cu at 1.95 Å (Se–O–Cu 126°) and 1 Bi at 2.85 Å. O3 has 1 Se at 1.71 Å, 1 Cu at 1.96 Å (Se–O–Cu 127°) and 1 Bi at 2.45 Å. The shortest Cu–Cu distance is 3.16 Å, Cu–Se 3.23 Å and Bi–Cu 3.25 Å.", "The strongest bonds, judged by their lengths, form layers, and the shortest contact between those is Bi–O at 2.85 Å.", "Formation energy: −0.963 eV per atom, from rhombohedral Bi (space group R-3m), fcc Cu (space group Fm-3m), trigonal Se (space group P3_121), Cl₂ molecules and O₂ molecules.", "Magnetism: ferromagnetic, with a net moment of 3.00 μB per formula unit (μ₀M = 0.158 T). The moments within atomic spheres, whose radii are about 0.4 of each atom's shortest bond and so grow with it, are Cu1 0.72, Cu2 0.73, O1 0.21, O2 0.05, O3 0.05 μB. r²SCAN searched the magnetic orders from 18 collinear starts, and its best with opposed spins was then relaxed in r²SCANh too. In r²SCANh that lies 0.0 meV per Cu above parallel spins, which is too little to rank them. In r²SCAN itself, the best order with opposed spins lies within 0.1 meV per Cu of parallel spins.", "r²SCAN had relaxed the crystal to 14.81 Å³ per atom.", "Band gap (r²SCANh): 2.50 eV, indirect, from Γ to the zone-boundary point k = (0, 0, 0.5). Both edges belong to the minority spin. The least direct gap within one spin is 2.62 eV, at Γ. Spin–orbit coupling, which is left out, may narrow this gap. In our tests on 266 insulators with bismuth, pooled over methods from PBE and r²SCAN to hybrids and G₀W₀, it took 0.45 eV off the gap in the median, and up to 1.7. On this structure r²SCAN's gap is 1.09 eV, and its least direct gap within one spin is 1.21 eV. Here k is in the reciprocal axes of the conventional cell."]}, "run_times": {"this_calculation": ["The learned potential PET-MAD, first guess at the structure, which DFT may not use (30 atoms): 13 s on 4 vCPUs (AMD EPYC).", "r²SCAN single point, 14 runs: from 21 s (30 atoms, 18 k-points, light settings) to 66 s (30 atoms, 18 k-points, spin-polarised, light settings) on 4 vCPUs, summing to 9.2 min.", "r²SCAN single point, 10 runs (spin-polarised): from 10 s (30 atoms, 18 k-points, light settings) to 36 s (60 atoms, 48 k-points) on 16 vCPUs, summing to 3.5 min.", "r²SCAN relaxation, 5 runs (spin-polarised): from 26 s (30 atoms, 96 k-points, 2 steps) to 62 s (60 atoms, 48 k-points, 2 steps) on 16 vCPUs, summing to 3.2 min.", "r²SCANh single point (30 atoms, 8 k-points, spin-polarised): 65 s on 16 vCPUs (Intel Xeon).", "r²SCANh single point (60 atoms, 4 k-points, spin-polarised): 1.8 min on 32 vCPUs (AMD EPYC).", "PBEsol+U single point, 4 runs (spin-polarised): from 17 s (30 atoms, 8 k-points) to 25 s (60 atoms, 4 k-points) on 4 vCPUs, summing to 78 s.", "PBEsol+U search for the lowest filling of the orbitals, 2 runs (spin-polarised, light settings): 26 s (60 atoms, 4 k-points) and 92 s (30 atoms, 8 k-points) on 4 vCPUs (AMD EPYC).", "r²SCANh single point (30 atoms, 8 k-points, spin-polarised): 3.4 min on 16 vCPUs (AMD EPYC).", "r²SCANh single point (60 atoms, 4 k-points, spin-polarised): 12 min on 32 vCPUs (AMD EPYC).", "r²SCANh relaxation (30 atoms, 8 k-points, spin-polarised, 6 steps): 4.8 min on 16 vCPUs (Intel Xeon).", "r²SCANh relaxation (60 atoms, 4 k-points, spin-polarised, 6 steps): 4.9 min on 32 vCPUs (AMD EPYC).", "r²SCAN single point with band energies, 2 runs (30 atoms, 90 k-points, spin-polarised): 20 s (bands at 15 k-points) and 31 s (bands at 58 k-points) on 16 vCPUs (AMD EPYC).", "r²SCANh single point with band energies (30 atoms, 24 k-points, bands at 2 k-points, spin-polarised): 51 s on 32 vCPUs (AMD EPYC).", "Together these used 16 vCPU-hours."]}}